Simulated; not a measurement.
{"formula": "MgCo4As2", "space_group": "P4_2/mnm", "property": "magnetocrystalline anisotropy and orbital moments", "method": {"name": "r²SCAN with spin–orbit coupling, in the projected form, by second variation, summed by tetrahedra, without the spins' canting", "program": "dft", "known_error": "On 20 ferromagnetic metals in our tests, given their measured structures and orders, it had the measured easy direction for 16 and the anisotropy constant within a factor of two for 10, but another order can reverse its sign. r²SCAN has no unique form for spins that can tilt. On 60 random magnets with small cells, in the DFT code but with smearing, older PAW data and coarser k-meshes, the spin–orbit part in its multicollinear form, which we trust less, differed from the projected form's by a median of 21%, and had the other sign for 6."}, "notes": ["The anisotropy field is 2K/M, the magnetic hardness is √(K/μ₀M²), and the bound on the energy product is for a coercivity as large as that field.", "The anisotropy is for 0 K, and includes the dipolar energy. We haven't tested the orbital moments against measurements.", "The remaining notes are on the crystal's structure and ground state.", "r²SCAN puts the magnetic metals Cr, Fe and Co too low in energy beside many of their compounds, so one that has been made can seem unstable, most of all where that element is among its competing phases.", "r²SCAN can give a metal moments that are too large, or that the real one lacks, and can choose the wrong order."], "values": {"anisotropy_constant_MJ_per_m3": 0.21, "anisotropy_energy_meV_per_magnetic_atom": 0.031, "easy_axis": "c", "direction_is_clear_of_the_k_point_error": true, "anisotropy_field_T": 0.86, "magnetic_hardness_parameter": 0.83, "bound_on_the_energy_product_kJ_per_m3": 76, "spin_magnetisation_T": 0.62, "orbital_moments_μB": {"spins along c": {"Co": 0.071}, "spins along a": {"Co": 0.06}}}, "structure": {"cell": {"a": 7.057, "c": 3.749}, "sites": [["Mg", "2a", 0, 0, 0], ["Co", "8i", 0.1529, 0.5855, 0], ["As", "4f", 0.2795, 0.2795, 0]], "relaxed_in": "r²SCAN", "starting_structure": "a calculated one from the Alexandria database"}, "ground_state": {"method": "r²SCAN", "program": "dft", "energy_above_hull_meV_per_atom": 164, "magnetic_order": "ferromagnetic"}, "notes_on_the_results": {"notes": ["Spin–orbit coupling is added to the collinear state by second variation. In r²SCAN the spin moments within atomic spheres are Co 1.36 μB.", "The easy axis is c. Spins at right angles to it, along a, cost 0.0310 meV per magnetic atom more, so K = 0.213 MJ/m³, to within about 0.028 from the k-points and how they are summed.", "In meV per magnetic atom, the energy along a less that along c is made of +0.0351 from spin–orbit coupling in second variation with smearing, −0.0076 from removing the smearing and +0.0035 from the dipolar fields between the atoms (without a sample's shape). Half the change in each element's spin–orbit energy is Mg +0.0001, Co +0.0312, As +0.0047. That splits what two elements cause together equally between them, and would add up to the first part if second order were exact.", "Orbital moments are means over a site's atoms, projected on orthogonalised (Löwdin) atomic orbitals, in second variation, and positive where parallel to the atom's spin.", "The dipolar part is summed over the spin density of the run without spin–orbit coupling. It leaves out each atom's field on itself, taking an atom to be all the points that lie nearest to it. With touching spheres as the atoms, it would be +0.0037 meV per magnetic atom, in place of +0.0035.", "In its projected form, r²SCAN sees the spin density only along the direction that is being tested, so a tilt of the spins away from that direction has no exchange field. Symmetry lets the spins cant when they lie along some of these directions. The projected form leaves out the energy of that canting, which can exceed the whole anisotropy, and reverse its sign.", "The finest k-mesh has 2,000 points. The directions' energies are summed on it by tetrahedra, which have no smearing but converge more slowly with the k-mesh. The density, the spin and orbital moments and the elements' shares have a Gaussian smearing of 0.1 eV. The PAW data and the cutoff, of 561 eV, are the defaults of the DFT code."]}, "run_times": {"this_property": ["r²SCAN single point (14 atoms, 250 k-points, spin-polarised): 75 s on 4 vCPUs (Intel Xeon).", "NumPy and SciPy, dipolar sum over the spin density: 14 s on 4 vCPUs (Intel Xeon).", "r²SCAN single point with force-theorem magnetic anisotropy, continued from the converged state (14 atoms, 250 k-points, 2,000-point k-mesh for the non-self-consistent bands, spin-polarised): 14 min on 4 vCPUs (Intel Xeon).", "Together these used 61 vCPU-minutes."]}}